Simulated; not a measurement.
{"formula": "SrBiO2Br", "space_group": "Cmcm", "property": "point defect", "of": {"defect": "Pb on Bi's site"}, "method": {"name": "r²SCAN supercell at one k-point, searched from several starting structures in PBEsol, corrected for its size, and set against HSE06's band edges", "program": "VASP 6.6.1, with our DFT code for the band edges and the permittivity, and pydefect 0.10.1 for the correction", "known_error": "Twenty-four acceptors' levels were 0.26 eV from measured ones on average, and mostly too deep, and localised holes were up to 0.8 eV too deep; formation energies were 0.5 eV off for Schottky and Frenkel pairs, nearly all in halides, and a like calculation of neutral oxygen vacancies was 0.8 eV off."}, "notes": ["Charges from +1 to −1 were calculated, in a supercell of 60 atoms whose images lie 11.3 Å apart. There, at one mean-value k-point, away from Γ, VASP relaxed eight defect structures with PBEsol, and then, with r²SCAN, the best at each charge that the defect held. A relaxation stops, often at its first step in the second functional, once it is predicted to gain under 4 meV more in the first or 8 meV in the second, and that gain is counted. One that runs out of steps may have up to 50 meV left. The size correction (after Kumagai and Oba) uses a static permittivity of 9.1 to 16.6 by axis.", "Spin–orbit coupling is left out, and could move a level in the 6p shell of Pb by half an eV or more, though hardly one in its 6s shell.", "Only the nearest neighbours are listed, so longer bonds may be left out. In such a compound of Bi, HSE06's gap may be too wide as well as too narrow, and the levels' depths err with it. The edges' error also passes into the formation energies of charged states, and of those with a shallow or localised carrier.", "The remaining notes are on the crystal's structure and ground state.", "With spin–orbit coupling a gap in r²SCAN is usually too narrow, so it needn't be nearer the real one than the gap without."], "caution": "Some of these results are doubtful; see the notes after them.", "structure": {"cell": {"a": 5.8, "b": 12.925, "c": 5.674}, "sites": [["Sr", "4c", 0, 0.1029, 0.25], ["Bi", "4c", 0, 0.4217, 0.25], ["O", "8e", 0.268, 0, 0], ["Br", "4c", 0, 0.7555, 0.25]], "relaxed_in": "r²SCAN", "starting_structure": "a measured one from the Crystallography Open Database"}, "values": {"host_band_gap_eV": 4.25, "stable_charges": [1, 0, -1], "transition_levels": [{"charges": "+1/0", "above_valence_band_eV": null, "below_conduction_band_eV": null}, {"charges": "0/-1", "above_valence_band_eV": 1.42, "below_conduction_band_eV": 2.83, "kind": "hole localised at the defect"}], "formation_energy_with_fermi_level_at_valence_band_top_eV": {"+1": 0.07, "0": 0.4, "-1": 1.82}, "formation_energy_with_fermi_level_in_mid_gap_eV": -0.3, "growth_for_these_energies": {"favours_the_defect": "most", "chemical_potentials_from_elements_at_0_K_eV": {"Pb": -1.4, "Bi": -2.17}, "in_equilibrium_with": ["O₂ gas at 1000 K and 1 bar", "solid Sr₃BiO₃Br₃ (structure by analogy)", "solid PbO from the Materials Project"]}, "unpaired_electrons": {"+1": 0, "0": 1, "-1": 0}}, "ground_state": {"method": "r²SCAN", "program": "our DFT code", "energy_above_hull_meV_per_atom": 0, "magnetic_order": "none"}, "notes_on_the_results": {"notes": ["Aligned by the mean electrostatic potential, HSE06's valence-band top lies 0.45 eV below r²SCAN's, and its conduction-band bottom 0.17 eV above r²SCAN's, whose gap is 3.63 eV with the supercell's settings. These values leave out spin–orbit coupling, which narrows the ground state's gap by 0.23 eV. Unless it is said below, a deep level stays put while those edges move, so its depth changes by that edge's shift.", "The level (+1/0) isn't settled, since if the localised hole comes out too deep, it comes out too near the valence band. The crossing (+1/−1) doesn't depend on that, and lies 0.87 eV above the valence-band top. At the level (0/−1) the hole is localised on a single Pb (one with 4 O neighbours). Its energy is taken from the orbital that it empties, in the distorted cell with that orbital filled, since r²SCAN would spread it out, and moves with the valence-band top from r²SCAN to HSE06. In our tests holes that spread this far over their neighbours came out 0.2 to 0.3 eV too deep in a cell of the usual size.", "At a charge of −1, it has 4 O at 2.33 Å, where Bi had 4 O at 2.20 Å. At a charge of +1, it has 4 O at 2.13 Å and 1 Br at 3.09 Å, where Bi had 4 O at 2.20 Å, and lies 0.3 Å off the site. At a charge of 0 the defect has the localised hole. 35% of its orbital is on one Pb, with 50% in all on four O nearby. The Pb's 4 bonds to O, of 2.33 Å, shorten by 0.11 Å. The Pb moves 0.21 Å relative to those neighbours.", "The following capture's numbers are only for information, and aren't settled, since the carrier is loosely trapped, and in GaN such a one's emission came out 0.8 eV too low. At a charge of 0 the defect can capture an electron from the conduction-band bottom, which frees 2.83 eV. The atoms then move, by 4.1 amu^½ Å in mass-weighted distance, and give 0.88 eV to phonons, so the emission peaks at 1.96 eV. Of that relaxation, 0.30 eV is the correction for the cell's size, mostly for the ions' polarisation beyond it. The motion and its forces are only those within the cell. By the forces that set off that motion, the phonons' mean energy is 49 meV, and so the Huang–Rhys factor is 18. That makes the band 0.49 eV wide at half its height in the cold, and 0.57 eV at 300 K. The two states' parabolas cross 1.1 eV up, which is the classical barrier to capture without light. Any error in HSE06's gap passes into these energies.", "By this method a hole also traps itself in the perfect crystal, by perhaps 0.29 eV, so no more than the rest of its depth binds it to the defect.", "These numbers aren't settled, and are only for information. Counted from the valence-band top, the runs put the level (+1/0) at 0.33 eV.", "Br₂ and O₂ are taken as no richer than at 1000 K and 1 bar, and all else is at 0 K. With the Fermi level less than 2.43 eV below the conduction-band bottom its energy is below zero, so it would form until it had pushed the Fermi level back.", "The remaining notes are on the crystal's structure and ground state.", "Without spin–orbit coupling, a wide gap in r²SCAN of an oxide of Bi is typically within about 10% of the measured edge of absorption."]}, "run_times": {"this_property": ["Our DFT code, r²SCAN single point (10 atoms, 48 k-points): 7 s on 4 vCPUs (AMD EPYC).", "Our DFT code, HSE06 single point with band energies (10 atoms, 36 k-points, bands at 2 k-points): 43 s on 16 vCPUs (Intel Xeon).", "Our DFT code, r²SCAN single point with band energies (10 atoms, 90 k-points, bands at 4 k-points): 9 s on 4 vCPUs (Intel Xeon).", "Our DFT code, r²SCAN DFPT Γ-point phonons, permittivity and Born charges with their ground state (10 atoms, 48 k-points, further k-points of its own for the field's response): 22 s on 16 vCPUs (AMD EPYC).", "pydefect, finite-size charge corrections, 13 runs: 1 to 3 s each on 4 vCPUs (AMD EPYC), summing to 26 s.", "Its runs, timed or not, include those on the perfect crystal, and any on an element, but not those behind its hull of competing phases."]}}